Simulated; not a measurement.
{"material": "amorphous Be₂Y₂O₅ on monolayer MoS₂", "family": "amorphous insulators on monolayer channels", "design": {"channel": "MoS2", "host": "Be", "guest": "Y", "share": 0.5, "nitrogen": 0}, "what": "one periodic stack of amorphous Be₂Y₂O₅ and monolayer MoS₂, with two interfaces", "formula": "Be28Mo12Y28H8O74S24", "method": "A stack is periodic, with one perfect trigonal prismatic sheet of 12 formula units between the two faces of a film of the insulator. The film was melted and quenched alone by the learned potential PET-MAD, with every mass set to 25 u, and four hydrogens on each face, which extra anions balance (two H₂O in an oxide). Restraints kept it within 21 Å, the anions apart, and each hydrogen on an anion near its face. That potential, with D3's dispersion, laid the sheet on the film and set the stack's height. Then r²SCAN+rVV10 relaxed its atoms for up to about eight steps at Γ, and r²SCAN at one other k-point lined up the sheet and the film's middle by the potentials at their atoms. The insulator's edges are medians over 6 cells of the glass alone, which PET-MAD quenched and r²SCAN relaxed. They are from PBE0 with 1/ε∞ of exact exchange, in one snapshot of PET-MAD's zero-point and 300 K vibrations. The sheet is cut from the 2H crystal, as r²SCAN+rVV10 relaxes that. Its edges are the free sheet's in HSE06, each moved as spin–orbit coupling moves r²SCAN's. The code is our DFT code, but for the crystal, the spin–orbit shifts and the glass's ε∞, which are VASP's.", "check_against_measurements": {"summary": "This method failed its check, against 20 barriers for holes by photoemission on MoS₂ and WS₂ of one or more layers. A change of insulator was 1.31 eV off (root mean square), where 0.5 was allowed and predicting no change gives 1.28. The values were 1.0 eV off, and the worst, one each of TiO₂ and ZnO, 2.5 eV. Three changes of channel on silica were 0.95 eV off, against 0.57. Six conduction edges by internal photoemission were from 0.4 eV too low to 1.4 eV too high. These figures are from before hydrogen was tethered to the anions in the melt. The channel's gap, which the barrier for electrons subtracts, is unchecked, as are the density, the permittivity and the bonds.", "properties": {}}, "caveats": ["The barriers rest on the dipoles of the film's faces, which the potential and the assumed amount of hydrogen set, and the standard errors leave that out. The potential feels no long-range field, and nothing keeps a film unpolarised. So a stack's barriers are for the film's middle, between faces whose own can differ by 2 eV. An insulator that is grown on a sheet may meet it quite differently, and its screening of the sheet's gap isn't included.", "A stack has a gap if r²SCAN gives it over 0.3 eV at its one k-point. The others are averaged in, and the mean is unsound if they are the majority.", "By our own rule, a cell is partly crystallised if its cations' strongest Bragg peak is over half a perfect crystal's. Glassy ones have 0.15 to 0.4 of it, and some lie between.", "The hybrid's gaps of these glasses can miss those of real films by about 2 eV either way. Silica's is 9.9 eV against a measured 8.9 (Afanas'ev and Stesmans, 2000).", "The quick quench leaves defects in some films, such as molecules of water, or silicon with under four anions."], "this_stack": {"electron_barrier_ev": 3.723, "hole_barrier_ev": 0.767, "r2scan_gap_at_one_k_point_ev": 1.674}, "mean_of_all_stacks": {"electron_barrier_ev": 3.747, "hole_barrier_ev": 0.743, "percent_with_a_gap": 100.0}, "partly_crystallised": false, "strongest_bragg_peak_of_the_cations": 0.21, "closest_pair_across_without_hydrogen": {"atoms": "S–O", "angstrom": 3.05}, "hydrogens_on_no_anion": 0, "oxygens_with_two_or_more_hydrogens": 0, "quench_ps": 15.0, "structure_from_learned_potential": {"lattice_angstrom": [[11.0, 0.0, 0.0], [-5.5, 9.526, 0.0], [0.0, 0.0, 24.383]], "sites_fractional": [["Mo", 0.1811, 0.6628, 0.0607], ["S", 0.8474, 0.3311, 0.9972], ["S", 0.8465, 0.329, 0.1244], ["Mo", 0.3494, 0.9969, 0.0607], ["S", 0.0132, 0.6636, 0.9979], ["S", 0.0146, 0.6634, 0.1248], ["Mo", 0.1823, 0.166, 0.0607], ["S", 0.8482, 0.8298, 0.9968], ["S", 0.8453, 0.8306, 0.124], ["Mo", 0.3486, 0.4973, 0.0602], ["S", 0.0154, 0.1626, 0.9974], ["S", 0.0136, 0.1628, 0.1243], ["Mo", 0.5149, 0.83, 0.0596], ["S", 0.1808, 0.4959, 0.9969], ["S", 0.1819, 0.4967, 0.1245], ["Mo", 0.5143, 0.3305, 0.0605], ["S", 0.1825, 0.9977, 0.9985], ["S", 0.1816, 0.9993, 0.1236], ["Mo", 0.6809, 0.6633, 0.0603], ["S", 0.3486, 0.3315, 0.996], ["S", 0.3487, 0.3321, 0.1241], ["Mo", 0.8468, 0.9963, 0.06], ["S", 0.5155, 0.6636, 0.9961], ["S", 0.5146, 0.6645, 0.1238], ["Mo", 0.6805, 0.1631, 0.0602], ["S", 0.3469, 0.8296, 0.9964], ["S", 0.3494, 0.8294, 0.1239], ["Mo", 0.8466, 0.4964, 0.0612], ["S", 0.5144, 0.164, 0.9966], ["S", 0.5152, 0.1644, 0.1244], ["Mo", 0.013, 0.83, 0.0612], ["S", 0.6814, 0.4967, 0.9969], ["S", 0.6802, 0.4972, 0.1245], ["Mo", 0.014, 0.3295, 0.0608], ["S", 0.6806, 0.9973, 0.9957], ["S", 0.6801, 0.9964, 0.1235], ["Be", 0.3702, 0.9388, 0.8071], ["O", 0.4357, 0.8246, 0.7015], ["O", 0.9127, 0.5084, 0.5927], ["Be", 0.7614, 0.9428, 0.4053], ["O", 0.4577, 0.6088, 0.7504], ["Y", 0.568, 0.8436, 0.8502], ["O", 0.3729, 0.3546, 0.3109], ["O", 0.7639, 0.4116, 0.2995], ["Y", 0.0353, 0.7757, 0.8233], ["O", 0.6575, 0.8472, 0.7666], ["Y", 0.3259, 0.3834, 0.4565], ["O", 0.9599, 0.8401, 0.408], ["Y", 0.0331, 0.5935, 0.5107], ["Be", 0.2951, 0.1106, 0.4093], ["Be", 0.0253, 0.9516, 0.455], ["O", 0.9329, 0.2235, 0.882], ["O", 0.5198, 0.5807, 0.4837], ["O", 0.1093, 0.7998, 0.3082], ["O", 0.7916, 0.0478, 0.6746], ["Y", 0.3491, 0.4768, 0.8221], ["O", 0.7731, 0.8797, 0.8758], ["Be", 0.7783, 0.1223, 0.7273], ["O", 0.0288, 0.4365, 0.2757], ["Be", 0.3336, 0.4396, 0.3485], ["O", 0.4504, 0.5523, 0.3844], ["Y", 0.4128, 0.7342, 0.4125], ["Be", 0.0272, 0.4625, 0.6134], ["Be", 0.8812, 0.1296, 0.62], ["Be", 0.3404, 0.0879, 0.6301], ["O", 0.5267, 0.012, 0.8237], ["Be", 0.6281, 0.1548, 0.7953], ["Be", 0.628, 0.573, 0.523], ["O", 0.689, 0.4126, 0.701], ["O", 0.3641, 0.6604, 0.8689], ["Be", 0.6475, 0.2598, 0.6887], ["O", 0.5348, 0.9264, 0.3524], ["Be", 0.861, 0.4018, 0.4325], ["Be", 0.2406, 0.2085, 0.3117], ["O", 0.2158, 0.6267, 0.3681], ["O", 0.7018, 0.709, 0.5631], ["O", 0.6471, 0.7973, 0.4233], ["O", 0.4382, 0.2819, 0.4274], ["O", 0.7139, 0.2986, 0.8225], ["Y", 0.5731, 0.3949, 0.3558], ["O", 0.0931, 0.5449, 0.6718], ["Be", 0.6191, 0.6827, 0.777], ["O", 0.978, 0.0725, 0.5952], ["O", 0.7505, 0.151, 0.3008], ["Y", 0.9601, 0.058, 0.8379], ["Y", 0.0028, 0.9421, 0.3273], ["Be", 0.8631, 0.6772, 0.416], ["O", 0.3196, 0.9761, 0.7531], ["Be", 0.1929, 0.4716, 0.5242], ["Be", 0.1437, 0.4763, 0.4038], ["Be", 0.6825, 0.2395, 0.3054], ["Be", 0.7436, 0.7259, 0.8675], ["O", 0.4716, 0.8875, 0.4787], ["O", 0.2392, 0.0664, 0.5803], ["O", 0.2543, 0.8189, 0.8395], ["O", 0.5121, 0.7881, 0.5848], ["O", 0.972, 0.3904, 0.3903], ["O", 0.2106, 0.5335, 0.4656], ["O", 0.1909, 0.3651, 0.3812], ["O", 0.1831, 0.3273, 0.5286], ["O", 0.4504, 0.3621, 0.773], ["Be", 0.3636, 0.9187, 0.7041], ["Be", 0.1262, 0.8547, 0.2495], ["O", 0.0895, 0.1556, 0.2921], ["O", 0.1179, 0.1735, 0.6992], ["Y", 0.9831, 0.8825, 0.5727], ["O", 0.6955, 0.3293, 0.4209], ["Y", 0.5904, 0.0953, 0.4263], ["O", 0.5945, 0.6306, 0.8398], ["O", 0.2834, 0.9393, 0.2352], ["Be", 0.5316, 0.7614, 0.7213], ["Be", 0.6101, 0.7322, 0.6062], ["Y", 0.0823, 0.3463, 0.7102], ["O", 0.3538, 0.0013, 0.4149], ["O", 0.8173, 0.9845, 0.3454], ["O", 0.0042, 0.9356, 0.7739], ["O", 0.6456, 0.4437, 0.516], ["O", 0.205, 0.2239, 0.8325], ["O", 0.753, 0.0801, 0.5653], ["Y", 0.5844, 0.9941, 0.6346], ["O", 0.9391, 0.787, 0.6546], ["O", 0.5352, 0.1825, 0.3267], ["O", 0.165, 0.5485, 0.5695], ["Y", 0.0171, 0.5826, 0.3399], ["O", 0.9767, 0.2984, 0.622], ["Y", 0.3106, 0.9918, 0.506], ["Y", 0.7015, 0.4845, 0.8021], ["O", 0.9008, 0.1954, 0.7675], ["O", 0.7238, 0.6503, 0.7439], ["Y", 0.3167, 0.6472, 0.6397], ["O", 0.6049, 0.7232, 0.6673], ["Y", 0.9739, 0.2451, 0.3268], ["O", 0.1823, 0.0773, 0.4566], ["O", 0.2383, 0.0879, 0.3466], ["Be", 0.5789, 0.3206, 0.4691], ["O", 0.997, 0.8692, 0.2377], ["Y", 0.3546, 0.9705, 0.326], ["O", 0.7098, 0.5984, 0.3972], ["O", 0.8948, 0.3576, 0.4942], ["O", 0.0986, 0.8107, 0.5205], ["O", 0.9171, 0.9546, 0.496], ["Y", 0.9407, 0.1706, 0.5114], ["O", 0.1535, 0.4439, 0.7884], ["O", 0.6503, 0.1481, 0.7299], ["O", 0.7724, 0.0612, 0.4445], ["O", 0.5374, 0.1737, 0.5027], ["Be", 0.2413, 0.6858, 0.8638], ["O", 0.079, 0.5803, 0.8792], ["O", 0.9335, 0.5686, 0.7741], ["Y", 0.7261, 0.3136, 0.5571], ["Y", 0.9064, 0.5847, 0.6834], ["Be", 0.5984, 0.6355, 0.4197], ["O", 0.31, 0.4514, 0.6534], ["O", 0.078, 0.9631, 0.8788], ["Y", 0.8444, 0.8748, 0.7085], ["Y", 0.1999, 0.2341, 0.6145], ["O", 0.9336, 0.5849, 0.4275], ["O", 0.6261, 0.2074, 0.6299], ["Y", 0.9463, 0.3876, 0.8241], ["O", 0.8341, 0.6578, 0.8636], ["O", 0.373, 0.2204, 0.6654], ["O", 0.3641, 0.9646, 0.6442], ["Y", 0.2634, 0.1453, 0.7485], ["Y", 0.5127, 0.4728, 0.6946], ["Be", 0.6869, 0.0034, 0.3263], ["Y", 0.6536, 0.8662, 0.51], ["H", 0.7907, 0.4361, 0.2618], ["H", 0.0834, 0.458, 0.2427], ["H", 0.3192, 0.9958, 0.2028], ["H", 0.9873, 0.9168, 0.2065], ["H", 0.9084, 0.2206, 0.9198], ["H", 0.2257, 0.1751, 0.8609], ["H", 0.0536, 0.5799, 0.917], ["H", 0.0749, 0.9461, 0.9175]]}, "structure_after_r2scan": {"lattice_angstrom": [[11.0, 0.0, 0.0], [-5.5, 9.526, 0.0], [0.0, 0.0, 24.383]], "sites_fractional": [["Mo", 0.2307, 0.7343, 0.058], ["S", 0.8964, 0.4006, 0.9943], ["S", 0.8964, 0.4016, 0.1224], ["Mo", 0.3978, 0.0681, 0.0582], ["S", 0.0638, 0.735, 0.9941], ["S", 0.0638, 0.7343, 0.1219], ["Mo", 0.2308, 0.2356, 0.0587], ["S", 0.8973, 0.9019, 0.9942], ["S", 0.8965, 0.9027, 0.1211], ["Mo", 0.3969, 0.5682, 0.0584], ["S", 0.0662, 0.2363, 0.9942], ["S", 0.0635, 0.2349, 0.1226], ["Mo", 0.5639, 0.9009, 0.0577], ["S", 0.2303, 0.567, 0.9945], ["S", 0.2303, 0.5682, 0.1226], ["Mo", 0.5637, 0.4015, 0.0584], ["S", 0.2319, 0.0697, 0.9945], ["S", 0.2307, 0.0687, 0.1221], ["Mo", 0.73, 0.7345, 0.0578], ["S", 0.3969, 0.4017, 0.9941], ["S", 0.3975, 0.4021, 0.1226], ["Mo", 0.898, 0.0695, 0.0577], ["S", 0.5629, 0.7337, 0.9936], ["S", 0.5641, 0.7351, 0.1221], ["Mo", 0.7298, 0.2349, 0.0584], ["S", 0.397, 0.9012, 0.9936], ["S", 0.3985, 0.9006, 0.1217], ["Mo", 0.8964, 0.5679, 0.058], ["S", 0.5636, 0.2351, 0.994], ["S", 0.5636, 0.2348, 0.1226], ["Mo", 0.0641, 0.9019, 0.0582], ["S", 0.7295, 0.5673, 0.9939], ["S", 0.7305, 0.5685, 0.1223], ["Mo", 0.0636, 0.4015, 0.0585], ["S", 0.73, 0.0684, 0.9942], ["S", 0.7304, 0.0678, 0.122], ["Be", 0.3578, 0.9184, 0.8101], ["O", 0.4236, 0.8059, 0.7036], ["O", 0.899, 0.4882, 0.5933], ["Be", 0.7481, 0.9218, 0.4058], ["O", 0.4515, 0.5936, 0.7523], ["Y", 0.5595, 0.8244, 0.8498], ["O", 0.3564, 0.3347, 0.3104], ["O", 0.753, 0.3949, 0.3012], ["Y", 0.0323, 0.7682, 0.8176], ["O", 0.6508, 0.831, 0.7676], ["Y", 0.3116, 0.3644, 0.4567], ["O", 0.9422, 0.8188, 0.4088], ["Y", 0.0192, 0.5727, 0.5113], ["Be", 0.28, 0.0893, 0.4095], ["Be", 0.0094, 0.9292, 0.4561], ["O", 0.9193, 0.2019, 0.8844], ["O", 0.5043, 0.5612, 0.4837], ["O", 0.0931, 0.7791, 0.3087], ["O", 0.781, 0.0322, 0.6766], ["Y", 0.3422, 0.4592, 0.8228], ["O", 0.7677, 0.8671, 0.877], ["Be", 0.7673, 0.1077, 0.7284], ["O", 0.0161, 0.4195, 0.2754], ["Be", 0.3171, 0.4186, 0.3486], ["O", 0.4341, 0.5314, 0.3843], ["Y", 0.3974, 0.714, 0.4122], ["Be", 0.0141, 0.4434, 0.6141], ["Be", 0.8708, 0.1119, 0.6217], ["Be", 0.3336, 0.0726, 0.6309], ["O", 0.5162, 0.9936, 0.8249], ["Be", 0.6172, 0.138, 0.7967], ["Be", 0.6091, 0.5501, 0.5238], ["O", 0.6785, 0.3951, 0.7019], ["O", 0.357, 0.6425, 0.8704], ["Be", 0.6333, 0.2412, 0.6895], ["O", 0.5207, 0.9082, 0.3522], ["Be", 0.845, 0.3805, 0.4332], ["Be", 0.2248, 0.1883, 0.3119], ["O", 0.1999, 0.6048, 0.3681], ["O", 0.6803, 0.6827, 0.5646], ["O", 0.6312, 0.7767, 0.4232], ["O", 0.4221, 0.26, 0.4279], ["O", 0.705, 0.2817, 0.8246], ["Y", 0.5559, 0.3737, 0.3559], ["O", 0.0808, 0.5284, 0.6725], ["Be", 0.6126, 0.6665, 0.7777], ["O", 0.9696, 0.0554, 0.5986], ["O", 0.7357, 0.1335, 0.3023], ["Y", 0.9519, 0.0445, 0.8354], ["Y", 0.988, 0.9223, 0.3284], ["Be", 0.8462, 0.6555, 0.4168], ["O", 0.3007, 0.9512, 0.7564], ["Be", 0.1787, 0.4514, 0.5246], ["Be", 0.128, 0.4552, 0.4041], ["Be", 0.6674, 0.2222, 0.3047], ["Be", 0.7422, 0.7147, 0.8674], ["O", 0.4574, 0.8665, 0.479], ["O", 0.2306, 0.0493, 0.5813], ["O", 0.2423, 0.7987, 0.8434], ["O", 0.4969, 0.7694, 0.5861], ["O", 0.9565, 0.3699, 0.3909], ["O", 0.1957, 0.5132, 0.4659], ["O", 0.1744, 0.3431, 0.3813], ["O", 0.1693, 0.3069, 0.529], ["O", 0.4434, 0.3469, 0.7739], ["Be", 0.3512, 0.8996, 0.7065], ["Be", 0.1063, 0.8337, 0.2504], ["O", 0.0738, 0.1347, 0.2916], ["O", 0.1151, 0.1666, 0.7014], ["Y", 0.9828, 0.8706, 0.5742], ["O", 0.6792, 0.3071, 0.4207], ["Y", 0.5789, 0.0735, 0.4274], ["O", 0.5921, 0.6157, 0.8409], ["O", 0.2617, 0.922, 0.2338], ["Be", 0.5218, 0.7447, 0.7222], ["Be", 0.593, 0.7111, 0.6071], ["Y", 0.0726, 0.3333, 0.7115], ["O", 0.3425, 0.9827, 0.4141], ["O", 0.8032, 0.9658, 0.346], ["O", 0.9948, 0.9232, 0.7718], ["O", 0.6254, 0.4195, 0.5169], ["O", 0.1954, 0.2058, 0.8334], ["O", 0.7421, 0.0588, 0.5675], ["Y", 0.5737, 0.9749, 0.6362], ["O", 0.9298, 0.7696, 0.6546], ["O", 0.5174, 0.1653, 0.3222], ["O", 0.1508, 0.5279, 0.5701], ["Y", 0.0003, 0.5622, 0.341], ["O", 0.9655, 0.2806, 0.6237], ["Y", 0.2992, 0.9716, 0.5054], ["Y", 0.6956, 0.4697, 0.8025], ["O", 0.8905, 0.1823, 0.7684], ["O", 0.7162, 0.6338, 0.7439], ["Y", 0.3025, 0.6308, 0.6397], ["O", 0.5961, 0.7106, 0.6685], ["Y", 0.9599, 0.2266, 0.3266], ["O", 0.1666, 0.0536, 0.4568], ["O", 0.2228, 0.0676, 0.3468], ["Be", 0.5622, 0.2972, 0.4694], ["O", 0.975, 0.8448, 0.2385], ["Y", 0.3408, 0.9523, 0.3254], ["O", 0.6936, 0.5772, 0.3971], ["O", 0.8792, 0.3355, 0.4948], ["O", 0.0893, 0.7903, 0.5213], ["O", 0.9037, 0.932, 0.4986], ["Y", 0.9267, 0.1487, 0.513], ["O", 0.1448, 0.4251, 0.7915], ["O", 0.6378, 0.1315, 0.7314], ["O", 0.7608, 0.0395, 0.4459], ["O", 0.5247, 0.152, 0.5029], ["Be", 0.231, 0.6649, 0.8664], ["O", 0.0744, 0.5538, 0.8852], ["O", 0.9259, 0.5511, 0.7749], ["Y", 0.7117, 0.2934, 0.5578], ["Y", 0.8951, 0.5669, 0.683], ["Be", 0.5828, 0.6149, 0.4197], ["O", 0.3019, 0.4386, 0.6541], ["O", 0.0716, 0.9495, 0.878], ["Y", 0.8318, 0.8571, 0.7066], ["Y", 0.1917, 0.2197, 0.6154], ["O", 0.9167, 0.5635, 0.429], ["O", 0.6113, 0.187, 0.6307], ["Y", 0.9382, 0.3716, 0.8264], ["O", 0.837, 0.6507, 0.8632], ["O", 0.3659, 0.2058, 0.6662], ["O", 0.3523, 0.947, 0.6469], ["Y", 0.2575, 0.132, 0.749], ["Y", 0.5038, 0.4576, 0.695], ["Be", 0.6735, 0.9853, 0.3269], ["Y", 0.6388, 0.843, 0.5108], ["H", 0.7777, 0.4211, 0.2633], ["H", 0.0959, 0.4539, 0.2514], ["H", 0.2909, 0.9889, 0.2045], ["H", 0.9678, 0.898, 0.2086], ["H", 0.8447, 0.1653, 0.911], ["H", 0.2114, 0.1522, 0.8614], ["H", 0.0275, 0.5905, 0.9073], ["H", 0.0412, 0.9114, 0.9142]]}, "definitions": "The barrier for holes is the channel's valence edge less the insulator's, and that for electrons is the insulator's conduction edge less the channel's. By our own rule, the glass's valence edge passes over one filled level for every 20 anions, which in oxides usually puts it 0.2 to 0.7 eV under the highest, and with nitrogen can put it further. Its conduction edge passes over up to as many empty levels that are spread over fewer than ten atoms.", "run_times": ["r²SCAN and HSE06 on the channel in our DFT code, 2 runs (3 to 12 atoms): 8 to 30 s each on 16 vCPUs (AMD EPYC, Intel Xeon).", "melt, quench and vibrations of the glass with PET-MAD, 6 runs (117 atoms): 1,626 to 2,444 s each on 4 vCPUs (AMD EPYC).", "r²SCAN relaxation of the glass in our DFT code, 6 runs (117 atoms): 111 to 686 s each on 16 vCPUs (AMD EPYC, Intel Xeon).", "levels of the glass in our DFT code, once with HSE06 and twice with dielectric-dependent PBE0, 6 runs (117 atoms): 167 to 436 s each on 16 vCPUs (AMD EPYC, Intel Xeon).", "melt and quench of the film with PET-MAD, 16 runs (138 atoms): 2,258 to 4,412 s each on 4 vCPUs (AMD EPYC).", "relaxation of the sheet on the film with PET-MAD and D3, 16 runs (174 atoms): 532 to 714 s each on 4 vCPUs (AMD EPYC).", "r²SCAN+rVV10 relaxation of the stack in our DFT code, 16 runs (174 atoms): 68 to 179 s each on 16 vCPUs (AMD EPYC, Intel Xeon)."]}